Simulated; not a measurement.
{"formula": "AuF5", "space_group": "C2/c", "property": "Bader charges", "method": {"name": "r²SCAN+rVV10, with Bader's analysis of the density", "program": "our DFT code", "known_error": "In our tests on over 100 crystals, our DFT code's and VASP's mean charges of an element differed by 0.01 e in the median, and by about 0.3 e at most, in perchlorates, where our DFT code's match a calculation with all the electrons."}, "notes": ["A Bader charge is not an oxidation state: in a salt it's usually smaller, and in an alloy it also counts how the atoms share the space.", "Our own script averages the atoms' charges, and gives any maximum of the density on a bond between two like atoms of a non-metal or metalloid to those atoms.", "Electrons between the atoms, as in an electride, count as an atom's unless the density has a maximum there.", "The values leave out spin–orbit coupling.", "The remaining notes are on the crystal's structure and ground state.", "Without a U, r²SCAN+rVV10 can turn an insulating oxide or halide with moments into a metal.", "r²SCAN+rVV10 can give a metal moments that are too large, or that the real one lacks, and can choose the wrong order."], "caution": "The crystal's structure or ground state is in some doubt; see the notes after the results.", "structure": {"cell": {"a": 7.386, "b": 6.37, "c": 7.999, "beta": 119.98}, "sites": [["Au", "4a", 0, 0, 0], ["F", "4e", 0, 0.0533, 0.25], ["F", "8f", 0.0613, 0.2855, -0.0153], ["F", "8f", 0.2117, 0.4342, 0.3592]], "relaxed_in": "r²SCAN+rVV10", "starting_structure": "a calculated one from the Alexandria database"}, "values": {"mean_charges_e": {"Au": 2.15, "F": -0.43}, "mean_basin_volumes_Å3": {"Au": 11.9, "F": 13.9}}, "ground_state": {"method": "r²SCAN+rVV10", "program": "our DFT code", "energy_above_hull_meV_per_atom": 85, "magnetic_order": "ferromagnetic", "kind_of_order_is_decided_in_this_method": false}, "notes_on_the_results": {"notes": ["The remaining notes are on the crystal's structure and ground state.", "The crystal lies 85 meV per atom above another structure of this formula, one built by analogy with a form of PtF₅, in space group P2_1/c.", "Another structure of this formula, a measured one (COD 1510145) in space group Pnma, lies 74 meV per atom below the crystal.", "The magnetic order is undecided, since the lowest states are too close to rank with confidence.", "Spin–orbit coupling takes the ground state's density of states at the Fermi level from 0.47 to 0.59 per eV per atom."]}, "run_times": {"this_property": ["Our DFT code, r²SCAN+rVV10 single point with Bader charges (12 atoms, 600 k-points, spin-polarised): 28 s on 16 vCPUs (AMD EPYC)."]}}